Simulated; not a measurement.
{"material": "amorphous SiO₂/largely crystalline HfO₂ with an oxide layer of Sc, at 10.9×10¹⁴ cations/cm²", "family": "thinner and thicker dipole layers between amorphous silica and largely crystalline hafnia", "design": {"dopant": "Sc", "codopant": null, "share": 50, "cations": 12}, "added_cations_1e14_per_cm2": {"Sc": 10.88}, "method": "Learned potentials made this structure. NEP89 quenched the two films, and PET-MAD relaxed them, and then, with every mass set to 25 u, melted the middle of the stack at 5000 K, held it at 3200 K for 4.5 ps, cooled it to 1400 K in 9 ps and then to 100 K, and relaxed it. r²SCAN at 500 eV (PAW, Γ point, dipole correction) then relaxed it for up to 12 steps, towards 0.12 eV/Å. Atoms tagged 0 stayed where the potentials put them, and those tagged 2 moved as one body. The undoped stacks' and crystalline oxides' values were calculated beforehand in the DFT code, with the same PAW files. A threshold shift is the vacuum step of a blank, which is the same stack with a layer of HfO₂, less this stack's. The blank's layer has as many cations as this one. What HSE06 adds to the blank is taken from a blank with eight. No cell was tested for whether bonds still join the silica to the hafnia.", "check_against_measurements": "At this dose the method failed its check. With La, Al and Y, mean shifts from the blank were 0.37 V off, where predicting no shift gives 0.29, though the three came out in the measured order. From the stack with no layer, which wasn't the check's zero, they were 0.20 V off. The measured values were interpolated or scaled from other doses, and the other elements and quantities are unchecked at this one. Measured with Sc alone, in other stacks: −0.05 V for a whole film of its oxide, with fixed charge taken out (Adachi et al., ECS Transactions 11(4), 157, 2007).", "limits": "There is no silicon channel, gate metal or fixed charge, and the layer was put at the interface by hand. The potentials have no explicit long-range electrostatics. PET-MAD's energies favour large dipoles more than r²SCAN's do, so it probably exaggerates differences between layers. The slab's free faces can set its gap. The melt's height is fixed by an assumed volume for each oxide, which the added thickness mostly repeats.", "note": "This is one small glass. Its step scatters from glass to glass by 0.6 to 1.2 V, depending on the layer, so only the mean of many is a prediction. A state's shares are as the DFT code divides it among the atoms, and another division would give other shares.", "zero_of_the_shifts": "The blank only adds HfO₂ to HfO₂, which should shift nothing, yet its vacuum step lies 0.41 ± 0.05 V from that of the stack with no layer, for an unknown cause. So the zero of these shifts is unsure by about that much, and those from the blank were mostly more negative than the measured ones. This layer's mean shift is negative from the blank and positive from the stack with no layer, so the calculation doesn't show which way it moves a threshold.", "threshold_shift_of_all_cells_V": {"mean": -0.152, "standard_error": 0.078, "cells": 127, "mean_from_the_stack_with_no_layer": 0.263}, "r2SCAN": {"vacuum_step_hafnia_less_silica_eV": -1.721, "slab_gap_eV": 4.101, "highest_filled_state_shares": {"Si": 0.03, "O": 0.94, "Hf": 0.01, "Sc": 0.03}, "lowest_empty_state_shares": {"Si": 0.02, "O": 0.31, "Hf": 0.09, "Sc": 0.59}, "threshold_shift_V": -0.076, "largest_force_left_eV_per_angstrom": 0.111, "dopants": {"Sc": {"effective_coordination_number": 4.96, "oxygen_bond_angstrom": 2.075, "share_of_its_oxygens_on_Si": 0.48, "share_of_its_oxygens_on_Hf": 0.5}}, "Si_O_Si_bridges": 39, "oxygens_on_one_Si": 18, "O_O_bonds": 0}, "structure_from_the_learned_potentials": {"cell_angstrom": [10.5, 10.5, 30.0], "elements": "Si O Si O O O O Si Si Si O Si Si O O O O O Si O O O Si Si O O Si O O Si Si O Si O O O O O Si O O Si O O O O O Si Si O O O O Si Si O O O O O O Si Si O O O O Si O Si O O O Hf Hf O Hf Hf O Hf Hf O O O O O O O O O Hf Hf Hf O O O O O O O Hf Hf Hf Hf O O O O Hf O O O Hf O O Hf O O O O O Hf O O O O O Hf O O O O Hf O Hf Hf Hf Hf O O O O O Hf Sc O O Sc O O Sc O O O O O O Sc Sc O O O O Sc O O O Sc Sc Sc Sc Sc Sc O", "tags": "111110010000110110011101010101100001001110000101001011000001110010111011222111211211211111222111121211121212111112122212112122121112111112111221111111111111111111111111111111", "positions_angstrom": [[6.533, 6.612, 9.91], [8.539, 3.902, 12.24], [4.154, 8.672, 13.084], [3.837, 2.708, 13.036], [7.223, 7.953, 10.562], [4.228, 0.771, 6.131], [3.615, 0.023, 8.486], [0.643, 6.688, 10.146], [8.544, 1.323, 6.247], [1.654, 8.799, 6.751], [7.317, 7.693, 6.228], [6.32, 3.353, 6.283], [7.16, 3.893, 11.363], [7.343, 3.157, 9.944], [10.498, 6.438, 8.672], [6.763, 5.426, 11.007], [0.247, 5.292, 10.92], [3.289, 8.769, 6.582], [4.272, 9.977, 7.101], [7.891, 8.475, 13.219], [9.597, 0.068, 10.208], [0.169, 7.932, 11.01], [1.027, 1.058, 5.962], [6.327, 2.076, 9.26], [3.034, 5.487, 8.148], [6.148, 2.964, 12.24], [7.544, 6.204, 6.871], [2.287, 6.839, 10.139], [8.376, 9.32, 8.111], [3.369, 4.183, 12.303], [7.428, 5.146, 15.48], [3.107, 3.1, 7.257], [0.102, 6.146, 7.092], [7.594, 2.522, 5.698], [7.888, 10.376, 5.831], [9.193, 1.208, 12.415], [9.104, 5.886, 6.564], [1.35, 9.315, 8.293], [0.847, 3.827, 10.666], [7.037, 0.612, 9.479], [10.346, 2.588, 10.726], [2.081, 4.222, 7.792], [1.308, 1.248, 7.568], [0.946, 4.78, 6.785], [2.177, 1.953, 5.184], [1.862, 3.551, 11.933], [8.712, 1.345, 7.891], [6.837, 8.692, 11.977], [7.343, 9.203, 6.831], [6.665, 4.953, 6.29], [0.332, 3.641, 17.023], [1.139, 9.95, 5.704], [4.938, 1.884, 10.055], [3.547, 5.927, 9.666], [8.544, 0.18, 9.015], [5.803, 9.532, 7.223], [6.145, 2.661, 7.761], [0.892, 7.412, 6.443], [7.179, 6.339, 8.45], [7.868, 2.242, 14.22], [1.506, 3.724, 9.212], [9.019, 2.66, 13.166], [2.012, 0.276, 8.679], [4.918, 3.121, 5.446], [2.038, 7.051, 18.584], [10.025, 1.533, 5.602], [1.545, 0.53, 10.215], [0.005, 1.045, 11.178], [3.808, 4.762, 10.83], [3.613, 2.255, 5.957], [4.931, 6.75, 9.595], [1.056, 0.746, 12.486], [1.875, 9.738, 22.967], [8.881, 8.067, 24.097], [0.142, 5.63, 22.489], [0.103, 6.536, 20.604], [8.883, 2.752, 21.862], [8.909, 2.716, 17.859], [8.891, 4.641, 22.994], [3.679, 5.801, 18.498], [5.466, 8.152, 20.388], [7.132, 6.822, 24.225], [5.532, 4.721, 18.598], [7.135, 1.232, 21.697], [5.379, 1.674, 23.671], [1.883, 9.784, 18.916], [5.327, 7.237, 18.577], [8.479, 4.297, 18.905], [3.587, 6.625, 16.589], [8.266, 3.978, 16.301], [3.622, 0.339, 23.504], [7.123, 0.338, 23.516], [5.379, 8.075, 24.091], [3.579, 8.943, 20.665], [3.632, 3.688, 21.471], [9.056, 0.023, 15.619], [1.74, 1.418, 15.533], [3.634, 9.261, 24.807], [8.97, 9.895, 18.925], [8.882, 1.671, 23.687], [0.149, 0.471, 19.73], [1.766, 2.255, 17.454], [3.601, 0.344, 19.76], [3.642, 5.633, 22.487], [3.579, 6.254, 20.502], [1.881, 1.675, 23.669], [7.137, 6.447, 20.527], [1.87, 7.168, 22.29], [7.283, 5.803, 18.618], [3.539, 1.122, 21.655], [0.168, 1.187, 21.677], [5.26, 2.009, 19.938], [1.877, 2.739, 21.867], [5.392, 4.647, 22.984], [3.13, 3.857, 17.999], [0.121, 0.337, 23.514], [5.372, 7.167, 22.285], [3.631, 6.82, 24.228], [8.646, 5.708, 14.574], [0.127, 9.257, 24.816], [10.423, 3.082, 13.924], [4.989, 2.886, 18.145], [7.121, 9.26, 24.816], [5.421, 10.014, 19.293], [1.891, 4.645, 22.986], [0.132, 6.816, 24.234], [7.138, 3.748, 21.451], [7.147, 5.631, 22.487], [0.145, 3.717, 21.44], [7.016, 1.544, 17.856], [8.962, 1.86, 19.855], [5.381, 9.74, 22.955], [5.548, 0.38, 16.596], [0.149, 9.118, 20.693], [8.66, 9.056, 17.082], [8.972, 7.99, 20.376], [5.409, 2.764, 21.902], [1.878, 8.07, 24.096], [0.022, 1.287, 17.833], [8.59, 7.388, 18.455], [1.841, 1.821, 19.708], [8.884, 7.164, 22.289], [8.875, 9.734, 22.97], [1.768, 7.877, 20.383], [9.656, 7.404, 13.982], [0.76, 6.07, 14.564], [0.178, 9.058, 13.42], [2.651, 6.78, 14.593], [6.66, 10.325, 12.07], [1.837, 8.667, 15.573], [1.452, 9.158, 11.9], [6.171, 4.655, 14.661], [3.709, 1.234, 17.853], [3.8, 10.214, 12.679], [4.532, 8.065, 14.541], [5.188, 2.453, 16.213], [3.319, 5.221, 13.496], [1.834, 2.12, 13.644], [7.161, 0.496, 19.789], [4.276, 9.378, 16.853], [6.789, 9.201, 16.611], [5.973, 0.551, 14.667], [6.931, 6.271, 16.564], [2.555, 8.564, 17.31], [7.254, 9.058, 20.722], [2.72, 7.917, 12.816], [9.777, 8.093, 15.821], [5.344, 7.699, 16.34], [7.826, 0.128, 13.892], [10.235, 4.585, 15.323], [0.479, 9.988, 15.094], [5.058, 1.146, 11.824], [5.847, 2.779, 14.322], [5.333, 8.096, 12.144]]}, "structure_after_r2SCAN": {"cell_angstrom": [10.5, 10.5, 30.0], "elements": "Si O Si O O O O Si Si Si O Si Si O O O O O Si O O O Si Si O O Si O O Si Si O Si O O O O O Si O O Si O O O O O Si Si O O O O Si Si O O O O O O Si Si O O O O Si O Si O O O Hf Hf O Hf Hf O Hf Hf O O O O O O O O O Hf Hf Hf O O O O O O O Hf Hf Hf Hf O O O O Hf O O O Hf O O Hf O O O O O Hf O O O O O Hf O O O O Hf O Hf Hf Hf Hf O O O O O Hf Sc O O Sc O O Sc O O O O O O Sc Sc O O O O Sc O O O Sc Sc Sc Sc Sc Sc O", "tags": "111110010000110110011101010101100001001110000101001011000001110010111011222111211211211111222111121211121212111112122212112122121112111112111221111111111111111111111111111111", "positions_angstrom": [[6.399, 6.769, 9.809], [8.186, 4.181, 12.27], [3.742, 8.895, 12.849], [3.5, 2.973, 13.014], [6.978, 8.155, 10.489], [4.228, 0.771, 6.131], [3.615, 0.023, 8.486], [0.551, 6.811, 10.133], [8.544, 1.323, 6.247], [1.654, 8.799, 6.751], [7.317, 7.693, 6.228], [6.32, 3.353, 6.283], [6.874, 4.08, 11.304], [7.205, 3.241, 9.978], [10.498, 6.438, 8.672], [6.535, 5.608, 10.929], [0.069, 5.438, 10.9], [3.289, 8.769, 6.582], [4.272, 9.977, 7.101], [7.443, 8.782, 13.137], [9.495, 0.212, 10.342], [-0.002, 8.091, 10.869], [1.027, 1.058, 5.962], [6.283, 2.091, 9.266], [3.034, 5.487, 8.148], [5.798, 3.212, 12.153], [7.544, 6.204, 6.871], [2.185, 6.934, 10.096], [8.376, 9.32, 8.111], [3.046, 4.42, 12.254], [6.939, 5.654, 15.272], [3.107, 3.1, 7.257], [0.102, 6.146, 7.092], [7.594, 2.522, 5.698], [7.888, 10.376, 5.831], [8.643, 1.549, 12.491], [9.104, 5.886, 6.564], [1.35, 9.315, 8.293], [0.591, 3.959, 10.564], [7.046, 0.654, 9.478], [10.006, 2.783, 10.665], [2.081, 4.222, 7.792], [1.308, 1.248, 7.568], [0.946, 4.78, 6.785], [2.177, 1.953, 5.184], [1.591, 3.711, 11.836], [8.712, 1.345, 7.891], [6.451, 8.941, 11.838], [7.343, 9.203, 6.831], [6.665, 4.953, 6.29], [-0.198, 4.115, 16.926], [1.139, 9.95, 5.704], [4.854, 1.928, 9.976], [3.452, 6.052, 9.627], [8.544, 0.18, 9.015], [5.803, 9.532, 7.223], [6.145, 2.661, 7.761], [0.892, 7.412, 6.443], [7.179, 6.339, 8.45], [7.382, 2.606, 14.314], [1.379, 3.773, 9.187], [8.551, 3.009, 13.301], [2.012, 0.276, 8.679], [4.918, 3.121, 5.446], [1.486, 7.508, 18.347], [10.025, 1.533, 5.602], [1.676, 0.506, 10.216], [-0.616, 1.376, 11.412], [3.665, 4.929, 10.84], [3.613, 2.255, 5.957], [4.815, 6.89, 9.451], [0.609, 1.141, 12.493], [1.297, 10.219, 22.733], [8.303, 8.548, 23.864], [-0.436, 6.111, 22.255], [-0.463, 7.007, 20.369], [8.301, 3.232, 21.633], [8.372, 3.193, 17.688], [8.312, 5.122, 22.761], [3.138, 6.262, 18.274], [4.912, 8.619, 20.15], [6.553, 7.303, 23.992], [5.01, 5.197, 18.31], [6.559, 1.709, 21.469], [4.801, 2.156, 23.438], [1.33, 10.243, 18.684], [4.781, 7.714, 18.35], [7.95, 4.744, 18.796], [3.067, 7.08, 16.389], [7.728, 4.531, 16.201], [3.044, 0.82, 23.271], [6.545, 0.82, 23.282], [4.8, 8.556, 23.857], [3.019, 9.412, 20.448], [3.051, 4.169, 21.246], [8.603, 0.412, 15.4], [1.293, 1.81, 15.459], [3.055, 9.742, 24.574], [8.415, 10.335, 18.667], [8.303, 2.152, 23.454], [-0.425, 0.921, 19.508], [1.228, 2.71, 17.33], [3.047, 0.8, 19.55], [3.064, 6.114, 22.254], [3.021, 6.733, 20.27], [1.302, 2.156, 23.436], [6.57, 6.91, 20.28], [1.292, 7.649, 22.057], [6.779, 6.232, 18.387], [2.965, 1.602, 21.431], [-0.403, 1.659, 21.447], [4.694, 2.47, 19.737], [1.297, 3.217, 21.645], [4.814, 5.128, 22.751], [2.598, 4.318, 17.824], [-0.458, 0.818, 23.281], [4.794, 7.648, 22.051], [3.053, 7.301, 23.994], [8.2, 6.144, 14.391], [-0.451, 9.738, 24.582], [9.985, 3.419, 13.968], [4.467, 3.348, 17.944], [6.543, 9.741, 24.582], [4.864, 10.471, 19.059], [1.312, 5.126, 22.752], [-0.446, 7.297, 24.0], [6.554, 4.226, 21.234], [6.568, 6.112, 22.253], [-0.433, 4.193, 21.218], [6.448, 2.031, 17.655], [8.387, 2.3, 19.648], [4.802, 10.221, 22.722], [4.962, 0.843, 16.383], [-0.414, 9.581, 20.463], [8.155, 9.466, 16.822], [8.414, 8.455, 20.137], [4.828, 3.242, 21.685], [1.299, 8.551, 23.862], [-0.548, 1.756, 17.637], [8.068, 7.822, 18.223], [1.28, 2.276, 19.494], [8.306, 7.645, 22.056], [8.297, 10.215, 22.736], [1.211, 8.342, 20.137], [9.27, 7.781, 13.732], [0.315, 6.464, 14.392], [-0.274, 9.418, 13.122], [2.206, 7.13, 14.392], [6.232, 10.571, 11.969], [1.414, 9.085, 15.26], [1.151, 9.543, 11.622], [5.712, 5.122, 14.442], [3.182, 1.687, 17.664], [3.355, 10.427, 12.494], [4.124, 8.366, 14.328], [4.616, 2.902, 16.017], [2.843, 5.428, 13.454], [1.444, 2.527, 13.629], [6.604, 0.957, 19.563], [3.74, 9.821, 16.623], [6.292, 9.72, 16.276], [5.352, 0.999, 14.425], [6.446, 6.799, 16.336], [2.003, 9.005, 17.046], [6.701, 9.529, 20.495], [2.316, 8.145, 12.59], [9.362, 8.525, 15.61], [4.842, 8.157, 16.158], [7.208, 0.422, 13.86], [9.76, 5.074, 15.239], [0.003, 10.357, 14.779], [4.633, 1.384, 11.786], [5.377, 3.222, 14.189], [4.95, 8.329, 11.933]]}, "run_times": ["melt and quench of 2 cells with the learned potential PET-MAD, 64 runs (174 atoms): 2,165 to 7,647 s each on 4 vCPUs (AMD EPYC, Intel Xeon).", "r²SCAN relaxation, 128 runs (174 atoms): 92 to 1,336 s each on 16 vCPUs (AMD EPYC, Intel Xeon).", "HSE06 single point, 4 runs (174 atoms): 486 to 856 s each on 16 vCPUs (AMD EPYC, Intel Xeon)."]}